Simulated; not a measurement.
{"formula": "CuNiPdO4", "space_group": "Imma", "property": "electric field gradients and quadrupole couplings", "method": {"name": "r²SCAN+U (U = 3 eV on Cu and 2.4 eV on Ni)", "program": "our DFT code", "known_error": "In our tests on 74 crystals, none a known magnet or with a U, 83 quadrupole couplings lay typically 10% from the measured ones, but small ones can be far off, and in four salts with nearly degenerate d orbitals Fe's Mössbauer splittings were mostly 1.6 to 3 times too large."}, "notes": ["The gradients are for atoms at rest. Vzz is the tensor's principal value of largest size. A coupling is the size of eQVzz/h, for the isotope's tabulated quadrupole moment Q (Stone, IAEA, INDC(NDS)-0833, 2021). A site's number counts its element's sites in the structure's order.", "The gradient at Ni is less sure than the known error says. In our repeats of gradients over 0.3 × 10²¹ V/m² that passed our other checks, our DFT code's and VASP's sizes differed by over a quarter at 17 of 48 sites of Ni and 12 of 44 of Ir, against 4% of all others.", "The gradients are those of the magnetic state, whose order, uneven filling of the orbitals or slight distortion can give a site a gradient or an asymmetry that the structure's symmetry forbids. Where it makes a site's atoms differ, the largest is given. An NQR line leaves out the hyperfine field of that order, which would split it.", "The remaining notes are on the crystal's structure and ground state.", "In our tests on ten oxides and oxychlorides of divalent Cu, the gap in r²SCAN with a U missed measured ones by 0.4 eV on average, and was from 1.0 too narrow to 0.4 too wide.", "r²SCAN+U can choose the wrong magnetic order, or give one to a crystal that really has none.", "Where Cu is beyond divalent, the gap and the moments can be false: r²SCAN with a U gave both to LaCuO₃, whose films are paramagnetic metals (Wang et al., arXiv:2504.07369, 2025)."], "caution": "The crystal's structure or ground state is in some doubt; see the notes after the results.", "values": {"sites": {"Cu": {"Vzz_1e21_V_per_m2": -20.8, "asymmetry": 0.07, "Vzz_axis": "along a", "isotope": "63Cu", "quadrupole_coupling_size_MHz": 110, "highest_NQR_line_MHz": 55.3}, "Ni": {"Vzz_1e21_V_per_m2": 1.9, "asymmetry": 0.12, "isotope": "61Ni", "quadrupole_coupling_size_MHz": 7.43, "highest_NQR_line_MHz": 3.72}, "Pd": {"Vzz_1e21_V_per_m2": null}, "O1": {"Vzz_1e21_V_per_m2": -9.11, "asymmetry": 0.67, "isotope": "17O", "quadrupole_coupling_size_MHz": 5.64, "highest_NQR_line_MHz": 1.58}, "O2": {"Vzz_1e21_V_per_m2": -9.34, "asymmetry": 0.19, "isotope": "17O", "quadrupole_coupling_size_MHz": 5.78, "highest_NQR_line_MHz": 1.72}}}, "structure": {"cell": {"a": 5.859, "b": 5.893, "c": 8.71}, "sites": [["Cu", "4e", 0, 0.25, 0.6455], ["Ni", "4c", 0.25, 0.25, 0.25], ["Pd", "4a", 0, 0, 0], ["O", "8h", 0, 0.0124, 0.2295], ["O", "8i", 0.233, 0.25, 0.0125]], "relaxed_in": "r²SCAN+U (U = 3 eV on Cu and 2.4 eV on Ni)", "starting_structure": "a calculated one from the Alexandria database"}, "ground_state": {"method": "r²SCAN+U", "program": "our DFT code", "energy_above_hull_meV_per_atom": 25, "magnetic_order": "antiferromagnetic", "kind_of_order_is_decided_in_this_method": false}, "notes_on_the_results": {"notes": ["In 10²¹ V/m², Vzz comes out as −4.84 (asymmetry 0.07) at Pd. That isn't given as a value, since it's what is left of large parts that cancel, on which our codes have disagreed.", "By Löwdin's projections, Cu's d orbitals hold 9.32 electrons, and dxy + dx²−y² − (dxz + dyz)/2 − dz² is −0.60, with z along the axis of Vzz. These counts move charge from anions to cations, so they compare only between sites with like neighbours, and to about 0.03 electron. A positive imbalance makes Vzz more positive, but uneven p orbitals, which aren't counted, often outweigh it.", "The remaining notes are on the crystal's structure and ground state.", "The magnetic order is undecided, since the lowest states are too close to rank with confidence.", "The electrons with a U may settle in several states, and this is the lowest that a search found in this cell."]}, "run_times": {"this_property": ["Our DFT code, r²SCAN+U single point with electric field gradients, 2 runs (28 atoms, spin-polarised): 70 s (200 k-points) and 1.7 min (350 k-points) on 16 vCPUs (AMD EPYC).", "Our DFT code, r²SCAN+U single point (28 atoms, 288 k-points, spin-polarised): 2.0 min on 16 vCPUs (AMD EPYC).", "Together these used 78 vCPU-minutes."]}}